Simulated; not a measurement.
{"formula": "KCaMoCl6", "space_group": "P-31c", "property": "magnetic ordering temperature, exchange couplings and magnons", "method": {"name": "r²SCAN+U+rVV10 (U = 2.7 eV on Mo) fit to collinear orders' energies, with a classical Monte Carlo", "program": "The DFT code and UppASD 6.0.2", "known_error": "On oxides and fluorides with a U it was mostly too low, and came within a quarter of the measured ordering temperature for 7 of 9 in our first test but only 1 of 11 in a second, where it gave 0.1 to 2 times the measured one, and it was far too high for a ferromagnetic iodide."}, "notes": ["These values belong to the calculated collinear order, which may well not be the real one, and another order would have others.", "The couplings are from the energies of collinear orders, with the relaxed crystal held. 9 runs were made, in cells of up to 36 atoms. The k-meshes have 8 to 32 points.", "The Curie–Weiss temperature is much rougher than an ordering temperature, and can have the wrong sign where couplings compete.", "With the same couplings, quantum spins S would have mean-field and Curie–Weiss temperatures (S + 1)/S times as large as these classical ones.", "With a U the couplings and magnons may still be too strong. Classical spins order too low, which can hide that in the temperature.", "The remaining notes are on the crystal's structure and ground state.", "r²SCAN+U+rVV10 can choose the wrong magnetic order, or give one to a crystal that really has none."], "caution": "Some of these results are doubtful; see the notes after them.", "values": {"curie_temperature_K": null}, "structure": {"cell": {"a": 6.783, "c": 13.025}, "sites": [["K", "2b", 0, 0, 0], ["Ca", "2c", "1/3", "2/3", 0.25], ["Mo", "2d", "2/3", "1/3", 0.25], ["Cl", "12i", 0.0277, 0.3788, 0.639]], "relaxed_in": "r²SCAN+U+rVV10 (U = 2.7 eV on Mo)", "starting_structure": "a calculated one from the Alexandria database"}, "ground_state": {"method": "r²SCAN+U+rVV10", "program": "dft", "energy_above_hull_meV_per_atom": 14, "magnetic_order": "ferromagnetic", "kind_of_order_is_decided_in_this_method": false}, "notes_on_the_results": {"notes": ["The fit is too poor for any of the figures below to be given as a value. Such a misfit comes from couplings of more than two spins, from orbitals that are filled differently in different orders, or from longer couplings than could be fitted.", "They are fitted to E = −Σ J e·e over pairs of unit vectors, so a positive J favours parallel spins. There are 2 couplings, out to 7.6 Å, which take in those of longer bonds. The fit misses the energies by 0.00 meV per spin, where those energies span 0.07 meV per spin. The spins are Mo 3.0 μB, by the orders' net moments.", "The chief couplings in meV, each with the first atom's number of such neighbours: Mo–Mo +0.01 (6 at 6.78 Å), 0.00 (6 at 7.60 Å).", "All of one atom's couplings add up to: Mo +0.07 meV.", "Cooled in UppASD, the model ends in another collinear order, 0.02 meV per spin below this order. That gain is 38.2% of the cooled state's energy. In that state the Mo–Mo pairs at 7.60 Å that are parallel in this order have a mean cosine of −1.00.", "In a classical Monte Carlo (UppASD) the cooled state orders at 0.31 K, against 0.41 K in mean field. That state isn't the collinear order that was calculated. The Curie–Weiss temperature is +0.26 K for these classical spins.", "The remaining notes are on the crystal's structure and ground state.", "The magnetic order is undecided, since the lowest states are too close to rank with confidence.", "The gap depends on the order: in r²SCAN+U+rVV10 and on the same k-points, another state, with opposed spins and no net moment, has a gap that is 0.07 eV wider.", "The gap in r²SCAN+U+rVV10 may be too narrow, but a U on Mo or W can also open a gap in a crystal that is really a metal."]}, "run_times": {"this_property": ["r²SCAN+U+rVV10 single point, 2 runs (18 atoms, 32 k-points, spin-polarised): 34 to 43 s each on 4 vCPUs (Intel Xeon).", "r²SCAN+U+rVV10 single point, 7 runs (36 atoms, spin-polarised): from 19 s (16 k-points) to 40 s (12 k-points) on 16 vCPUs (Intel Xeon), summing to 3.3 min.", "UppASD, classical Heisenberg Monte Carlo temperature scan with the model's ground state (2 spins and 12 couplings per cell, supercells of some thousands of spins): 38 s on 16 vCPUs (AMD EPYC).", "Together these used 68 vCPU-minutes."]}}